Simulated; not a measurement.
{"material": "amorphous SiO₂/largely crystalline HfO₂ with an oxide layer of 75% Sc and 25% Nb", "family": "dipole layers between amorphous silica and largely crystalline hafnia", "design": {"dopant": "Sc", "codopant": "Nb", "share": 25}, "added_cations_1e14_per_cm2": {"Nb": 1.81, "Sc": 5.44}, "method": "Learned potentials made this structure. NEP89 quenched the two films, and PET-MAD relaxed them, and then, with every mass set to 25 u, melted the middle of the stack at 5000 K, held it at 3200 K for 4.5 ps, cooled it to 1400 K in 9 ps and then to 100 K, and relaxed it. r²SCAN at 500 eV (PAW, Γ point, dipole correction) then relaxed it for up to 12 steps, towards 0.12 eV/Å. Atoms tagged 0 stayed where the potentials put them, and those tagged 2 moved as one body. The undoped stacks' and crystalline oxides' values were calculated beforehand in the DFT code, with the same PAW files. A threshold shift is the vacuum step of a blank, which is the same stack with a layer of HfO₂, less this stack's.", "check_against_measurements": "This method missed its check: for six elements, differences between mean shifts were 0.32 V off, where 0.25 was allowed and predicting no change gives 0.44. That supports a large change's direction, and not its size. The other quantities are unchecked. No measured shift was compared for Nb. Measured with Sc alone, in other stacks: −0.05 V for a whole film of its oxide, with fixed charge taken out (Adachi et al., ECS Transactions 11(4), 157, 2007).", "limits": "There is no silicon channel, gate metal or fixed charge, and the layer was put at the interface by hand. The potentials have no explicit long-range electrostatics. PET-MAD's energies favour large dipoles more than r²SCAN's do, so it probably exaggerates differences between layers. The slab's free faces can set its gap. The melt's height is fixed by an assumed volume for each oxide, which the added thickness mostly repeats.", "note": "This is one small glass. Its step scatters from glass to glass by 0.6 to 1.2 V, depending on the layer, so only the mean of many is a prediction. A state's shares are as the DFT code divides it among the atoms, and another division would give other shares.", "zero_of_the_shifts": "The blank only adds HfO₂ to HfO₂, which should shift nothing, yet its vacuum step lies 0.26 ± 0.05 V from that of the stack with no layer, for an unknown cause. So the zero of these shifts is unsure by about that much, and those from the blank were mostly more negative than the measured ones. This layer's mean shift is negative from the blank and positive from the stack with no layer, so the calculation doesn't show which way it moves a threshold.", "threshold_shift_of_all_cells_V": {"mean": -0.209, "standard_error": 0.058, "cells": 128, "mean_from_the_stack_with_no_layer": 0.055}, "r2SCAN": {"vacuum_step_hafnia_less_silica_eV": -1.324, "slab_gap_eV": 2.953, "highest_filled_state_shares": {"O": 0.93, "Si": 0.0, "Hf": 0.03, "Sc": 0.01, "Nb": 0.03}, "lowest_empty_state_shares": {"O": 0.32, "Si": 0.0, "Hf": 0.05, "Sc": 0.05, "Nb": 0.58}, "threshold_shift_V": 0.058, "largest_force_left_eV_per_angstrom": 0.116, "dopants": {"Nb": {"effective_coordination_number": 5.49, "oxygen_bond_angstrom": 1.987, "share_of_its_oxygens_on_Si": 0.0, "share_of_its_oxygens_on_Hf": 0.73}, "Sc": {"effective_coordination_number": 4.53, "oxygen_bond_angstrom": 2.051, "share_of_its_oxygens_on_Si": 0.3, "share_of_its_oxygens_on_Hf": 0.55}}, "Si_O_Si_bridges": 45, "oxygens_on_one_Si": 6, "O_O_bonds": 0}, "structure_from_the_learned_potentials": {"cell_angstrom": [10.5, 10.5, 29.0], "elements": "O O Si O O O O O O Si Si O Si Si Si O O O Si O O O Si O O O Si Si O O Si O O O Si O Si O O Si O O O O O Si O Si O Si Si O O Si Si Si O O O O O Si O O O O Si Si O O O O Hf O O Hf Hf O O Hf O O O Hf O O O O O O O O O Hf O O O Hf Hf O O Hf O Hf O O Hf O Hf O Hf O O O Hf O Hf Hf O O O O O Hf Hf O Hf Hf Hf Hf O O O O O O Hf O O O O Hf O O Sc O O O O Sc Sc Nb O O O Sc O Sc Sc Nb O O O O O O", "tags": "0111101110000010111110111110000101101110001000100110001101101110110101012112212111112221121122221122211112222121211112222211211211111122112222221111111111111111111111", "positions_angstrom": [[4.499, 5.243, 8.061], [1.837, 2.672, 9.884], [5.286, 4.249, 11.994], [8.742, 0.993, 15.656], [1.513, 7.897, 10.059], [5.368, 9.921, 7.891], [6.748, 4.466, 12.754], [9.049, 0.222, 10.257], [10.488, 5.794, 10.008], [0.792, 3.009, 8.712], [7.914, 2.068, 6.437], [8.447, 5.785, 8.57], [2.76, 0.124, 5.697], [0.438, 2.083, 5.927], [9.024, 6.452, 9.882], [2.792, 8.955, 5.283], [1.179, 6.272, 12.177], [9.102, 8.087, 9.866], [1.383, 6.336, 10.58], [8.048, 6.009, 11.062], [0.061, 9.133, 11.853], [0.823, 3.657, 5.542], [4.15, 8.607, 10.953], [6.064, 0.917, 9.904], [8.001, 9.026, 12.05], [7.853, 2.448, 11.008], [1.493, 1.665, 11.139], [3.788, 9.513, 8.084], [1.086, 4.467, 7.993], [6.609, 2.054, 5.432], [2.963, 7.455, 6.114], [4.498, 7.257, 10.156], [4.731, 3.863, 5.807], [6.546, 0.791, 12.596], [4.225, 5.729, 9.618], [4.02, 1.155, 5.278], [0.386, 5.754, 13.53], [3.972, 5.031, 18.142], [2.826, 8.867, 11.987], [8.201, 5.135, 7.114], [9.337, 1.757, 5.684], [6.716, 5.608, 6.544], [10.449, 1.917, 11.638], [8.079, 3.522, 7.141], [2.84, 0.066, 7.316], [6.01, 0.874, 8.307], [5.28, 4.923, 10.513], [5.057, 2.26, 5.965], [9.622, 5.495, 6.343], [9.259, 1.838, 10.538], [6.442, 1.688, 11.288], [3.342, 8.028, 7.591], [1.396, 0.926, 5.237], [5.08, 5.308, 6.532], [1.484, 9.179, 11.054], [7.798, 5.699, 12.615], [7.493, 1.018, 7.628], [1.534, 0.17, 10.462], [4.023, 4.67, 12.863], [1.676, 6.366, 6.131], [2.658, 5.516, 10.02], [6.726, 8.5, 12.859], [9.79, 2.8, 9.343], [4.261, 6.503, 5.734], [3.746, 9.601, 9.729], [6.924, 6.944, 13.187], [0.707, 5.04, 6.48], [9.157, 9.275, 10.98], [0.707, 1.94, 7.509], [1.083, 4.393, 14.011], [5.08, 1.998, 7.577], [5.338, 8.891, 12.033], [9.073, 4.711, 22.224], [0.192, 0.568, 17.817], [4.175, 2.142, 14.384], [3.822, 2.124, 23.33], [7.322, 2.125, 23.332], [9.576, 5.712, 17.785], [5.571, 6.073, 23.705], [8.901, 8.882, 18.512], [2.039, 10.313, 19.958], [7.405, 2.523, 17.971], [5.564, 10.24, 20.107], [5.552, 8.956, 18.575], [0.318, 8.847, 21.948], [9.074, 3.268, 23.754], [3.821, 8.846, 21.945], [1.448, 5.785, 17.744], [0.27, 3.156, 18.327], [3.825, 6.125, 21.746], [5.998, 0.765, 15.761], [7.156, 7.785, 18.144], [7.316, 8.845, 21.947], [9.066, 9.959, 22.232], [7.319, 6.126, 21.746], [9.067, 0.825, 23.704], [3.922, 7.852, 18.111], [0.356, 6.372, 19.562], [5.569, 9.963, 22.235], [7.326, 3.596, 21.938], [2.07, 3.266, 23.748], [0.301, 1.435, 19.7], [2.039, 4.977, 20.075], [5.549, 3.737, 18.379], [9.123, 4.934, 20.073], [0.322, 6.127, 21.745], [5.574, 4.713, 22.223], [5.57, 0.828, 23.711], [0.318, 7.37, 23.335], [8.98, 7.461, 19.948], [3.82, 7.371, 23.334], [5.602, 2.237, 19.796], [9.066, 8.514, 23.759], [5.573, 4.996, 20.13], [7.259, 6.362, 19.665], [8.987, 2.379, 19.804], [3.815, 6.377, 19.648], [0.32, 2.123, 23.328], [2.069, 6.071, 23.701], [3.824, 3.595, 21.936], [2.07, 0.824, 23.701], [0.318, 0.876, 21.745], [3.795, 2.523, 18.088], [7.359, 1.159, 19.608], [7.316, 7.37, 23.336], [9.248, 3.301, 16.352], [2.188, 3.931, 18.237], [2.069, 9.958, 22.229], [4.071, 1.573, 16.248], [2.231, 8.939, 18.384], [5.48, 3.213, 16.394], [7.176, 4.978, 18.154], [2.095, 2.358, 19.821], [0.744, 0.582, 15.01], [3.827, 0.876, 21.747], [2.069, 8.514, 23.757], [3.77, 1.175, 19.668], [3.911, 10.443, 17.994], [7.317, 0.876, 21.748], [0.322, 3.596, 21.934], [5.567, 8.517, 23.763], [2.073, 4.71, 22.223], [9.07, 6.073, 23.703], [5.572, 3.27, 23.749], [2.76, 3.367, 13.605], [5.225, 2.685, 11.596], [3.526, 10.261, 15.072], [0.543, 7.002, 14.573], [9.09, 10.317, 20.017], [7.297, 2.443, 15.948], [1.836, 9.425, 14.713], [8.942, 3.977, 18.269], [1.947, 2.558, 16.355], [7.265, 10.262, 18.033], [2.451, 1.865, 12.367], [5.149, 0.326, 13.879], [9.245, 5.51, 13.316], [7.696, 9.878, 15.835], [0.222, 7.102, 16.518], [0.125, 1.723, 16.301], [5.539, 7.529, 20.017], [6.534, 9.211, 14.293], [9.124, 8.62, 16.484], [0.304, 8.151, 18.437], [1.704, 8.615, 16.438], [2.14, 7.535, 19.901]]}, "structure_after_r2SCAN": {"cell_angstrom": [10.5, 10.5, 29.0], "elements": "O O Si O O O O O O Si Si O Si Si Si O O O Si O O O Si O O O Si Si O O Si O O O Si O Si O O Si O O O O O Si O Si O Si Si O O Si Si Si O O O O O Si O O O O Si Si O O O O Hf O O Hf Hf O O Hf O O O Hf O O O O O O O O O Hf O O O Hf Hf O O Hf O Hf O O Hf O Hf O Hf O O O Hf O Hf Hf O O O O O Hf Hf O Hf Hf Hf Hf O O O O O O Hf O O O O Hf O O Sc O O O O Sc Sc Nb O O O Sc O Sc Sc Nb O O O O O O", "tags": "0111101110000010111110111110000101101110001000100110001101101110110101012112212111112221121122221122211112222121211112222211211211111122112222221111111111111111111111", "positions_angstrom": [[4.499, 5.243, 8.061], [1.871, 2.661, 9.844], [5.453, 4.308, 11.998], [8.58, 0.685, 15.847], [1.601, 7.894, 10.055], [5.368, 9.921, 7.891], [6.914, 4.491, 12.752], [9.188, 0.196, 10.208], [10.582, 5.808, 9.974], [0.792, 3.009, 8.712], [7.914, 2.068, 6.437], [8.447, 5.785, 8.57], [2.76, 0.124, 5.697], [0.438, 2.083, 5.927], [9.108, 6.444, 9.851], [2.792, 8.955, 5.283], [1.272, 6.304, 12.191], [9.156, 8.076, 9.842], [1.463, 6.341, 10.586], [8.22, 5.988, 11.088], [0.135, 9.085, 11.835], [0.823, 3.657, 5.542], [4.218, 8.586, 10.907], [6.084, 0.925, 9.901], [8.061, 9.119, 12.024], [7.924, 2.27, 11.178], [1.58, 1.678, 11.125], [3.788, 9.513, 8.084], [1.086, 4.467, 7.993], [6.609, 2.054, 5.432], [2.963, 7.455, 6.114], [4.519, 7.285, 10.023], [4.731, 3.863, 5.807], [6.289, 0.701, 12.606], [4.282, 5.729, 9.616], [4.02, 1.155, 5.278], [0.55, 5.779, 13.571], [3.802, 4.718, 18.332], [2.93, 8.842, 11.969], [8.201, 5.135, 7.114], [9.337, 1.757, 5.684], [6.716, 5.608, 6.544], [10.544, 1.901, 11.659], [8.079, 3.522, 7.141], [2.84, 0.066, 7.316], [6.01, 0.874, 8.307], [5.394, 5.03, 10.54], [5.057, 2.26, 5.965], [9.622, 5.495, 6.343], [9.333, 1.794, 10.584], [6.432, 1.631, 11.324], [3.342, 8.028, 7.591], [1.396, 0.926, 5.237], [5.08, 5.308, 6.532], [1.575, 9.168, 11.066], [7.991, 5.694, 12.64], [7.493, 1.018, 7.628], [1.618, 0.166, 10.506], [4.231, 4.688, 12.944], [1.676, 6.366, 6.131], [2.735, 5.482, 10.079], [6.823, 8.49, 12.827], [9.803, 2.801, 9.392], [4.261, 6.503, 5.734], [3.78, 9.621, 9.727], [7.181, 6.973, 13.218], [0.707, 5.04, 6.48], [9.242, 9.262, 10.954], [0.707, 1.94, 7.509], [1.303, 4.461, 14.077], [5.08, 1.998, 7.577], [5.442, 8.719, 11.962], [8.899, 4.422, 22.406], [0.031, 0.283, 18.021], [4.029, 1.964, 14.535], [3.648, 1.835, 23.512], [7.148, 1.836, 23.514], [9.418, 5.418, 17.956], [5.396, 5.784, 23.887], [8.741, 8.582, 18.679], [1.873, 10.023, 20.159], [7.251, 2.222, 18.16], [5.403, 9.943, 20.288], [5.382, 8.645, 18.776], [0.144, 8.559, 22.13], [8.9, 2.98, 23.936], [3.647, 8.558, 22.127], [1.287, 5.498, 17.885], [0.092, 2.896, 18.582], [3.651, 5.836, 21.928], [5.83, 0.495, 15.903], [6.992, 7.484, 18.331], [7.142, 8.557, 22.129], [8.892, 9.671, 22.413], [7.145, 5.838, 21.928], [8.893, 0.536, 23.886], [3.755, 7.542, 18.32], [0.187, 6.066, 19.726], [5.395, 9.674, 22.416], [7.152, 3.308, 22.12], [1.896, 2.977, 23.93], [0.126, 1.168, 19.899], [1.859, 4.685, 20.242], [5.385, 3.437, 18.567], [8.944, 4.652, 20.253], [0.148, 5.838, 21.927], [5.4, 4.424, 22.405], [5.396, 0.539, 23.892], [0.144, 7.081, 23.516], [8.819, 7.174, 20.118], [3.646, 7.082, 23.516], [5.434, 1.937, 19.977], [8.891, 8.226, 23.941], [5.404, 4.695, 20.305], [7.101, 6.065, 19.842], [8.8, 2.091, 20.023], [3.64, 6.072, 19.829], [0.146, 1.835, 23.51], [1.895, 5.782, 23.883], [3.65, 3.306, 22.118], [1.896, 0.536, 23.883], [0.143, 0.587, 21.927], [3.645, 2.21, 18.236], [7.195, 0.858, 19.786], [7.142, 7.082, 23.517], [9.107, 2.997, 16.54], [2.022, 3.625, 18.387], [1.895, 9.669, 22.411], [3.934, 1.311, 16.371], [2.075, 8.649, 18.607], [5.353, 2.938, 16.564], [7.011, 4.68, 18.334], [1.946, 2.065, 19.986], [0.579, 0.268, 15.19], [3.653, 0.587, 21.929], [1.895, 8.225, 23.939], [3.606, 0.879, 19.834], [3.743, 10.123, 18.178], [7.143, 0.588, 21.93], [0.148, 3.307, 22.116], [5.393, 8.229, 23.945], [1.899, 4.421, 22.405], [8.896, 5.784, 23.885], [5.398, 2.982, 23.931], [2.932, 3.38, 13.597], [5.335, 2.769, 11.56], [3.393, 10.024, 15.14], [0.651, 7.024, 14.648], [8.914, 10.02, 20.189], [7.157, 2.152, 16.141], [1.689, 9.102, 14.898], [8.781, 3.685, 18.453], [1.728, 2.292, 16.582], [7.099, 9.963, 18.192], [2.579, 1.952, 12.303], [5.007, 0.138, 13.973], [9.424, 5.475, 13.362], [7.526, 9.59, 15.994], [0.122, 6.869, 16.673], [-0.029, 1.404, 16.477], [5.376, 7.227, 20.212], [6.52, 9.146, 14.272], [8.966, 8.308, 16.645], [0.142, 7.836, 18.589], [1.572, 8.392, 16.663], [1.96, 7.234, 20.094]]}, "run_times": ["melt and quench of 2 cells with the learned potential PET-MAD, 64 runs (166 atoms): 2,977 to 4,756 s each on 4 vCPUs (AMD EPYC, Intel Xeon).", "r²SCAN relaxation, 128 runs (166 atoms): 106 to 1,069 s each on 16 vCPUs (AMD EPYC, Intel Xeon).", "HSE06 single point, 4 runs (166 atoms): 467 to 502 s each on 16 vCPUs (AMD EPYC)."]}